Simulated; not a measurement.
{"formula": "La2Zn3GaGe4", "space_group": "P-4m2", "property": "relaxed structure and formation energy", "method": {"name": "r²SCAN", "program": "our DFT code", "known_error": "On alloys and other crystals with few anions or none in our tests, it missed measured formation enthalpies by 0.05 eV per atom and volumes by 1.5% on average. Its competing phases and elements may have used any of our builds. Put on one zero, their energies agreed within 0.13 meV per atom in nine of ten, but about one magnetic run in fifty ended in another state."}, "notes": ["A learned potential took the relaxation's first steps, and DFT finished it. No distortion of lower symmetry was looked for, except any that an order of spins or orbitals brings, so the crystal may be unstable against one.", "The hull is built from a list of measured and predicted phases of these elements, in the same method. Most of those were relaxed by a learned potential and then loosely by DFT, which in a few left the potential's cell as it was.", "The states at the Fermi level are averaged over about 0.1 eV.", "A label such as Zn1 counts that element's sites, in the structure's order.", "Our list of phases has no other structure of this formula, so none was compared."], "structure": {"cell": {"a": 4.58, "c": 9.668}, "sites": [["La", "2g", 0, 0.5, 0.2567], ["Zn", "1a", 0, 0, 0], ["Zn", "2g", 0, 0.5, 0.6208], ["Ga", "1b", 0.5, 0.5, 0], ["Ge", "1c", 0.5, 0.5, 0.5], ["Ge", "1d", 0, 0, 0.5], ["Ge", "2g", 0, 0.5, 0.8738]], "relaxed_in": "r²SCAN", "before_relaxation": {"source": "a calculated one from the Alexandria database", "space_group": "P-4m2", "cell": {"a": 4.61, "c": 9.728}, "sites": [["La", "2g", 0, 0.5, 0.2536], ["Zn", "1a", 0, 0, 0], ["Zn", "2g", 0, 0.5, 0.6213], ["Ga", "1b", 0.5, 0.5, 0], ["Ge", "1c", 0.5, 0.5, 0.5], ["Ge", "1d", 0, 0, 0.5], ["Ge", "2g", 0, 0.5, 0.8737]]}}, "values": {"formation_energy_eV_per_atom": -0.474, "energy_above_hull_meV_per_atom": 74, "cohesive_energy_eV_per_atom": 3.54, "band_gap_eV": 0.0, "states_at_fermi_level_per_eV_per_atom": 0.3, "unenhanced_sommerfeld_coefficient_mJ_per_K2_per_mol_of_atoms": 0.71, "density_g_per_cm3": 6.83, "volume_Å3_per_atom": 20.28, "magnetic_order": "none", "dimensions_of_bonding": 3, "is_polar": false, "nearest_neighbours_Å": {"Zn–Ge": 2.45, "Ga–Ge": 2.59, "La–Ge": 3.28}, "neighbours": {"La": "8 Ge (4 at 3.28 and 4 at 3.48 Å), 7 Zn (2 at 3.38, 4 at 3.45 and 1 at 3.52 Å) and 2 Ga at 3.38 Å [1 more Ge at 3.70 Å]", "Zn1": "4 Ge at 2.59 Å, 4 Ga at 3.24 Å and 4 La at 3.38 Å", "Zn2": "5 Ge (1 at 2.45 and 4 at 2.57 Å) and 5 La (4 at 3.45 and 1 at 3.52 Å)", "Ga": "4 Ge at 2.59 Å, 4 Zn at 3.24 Å and 4 La at 3.38 Å", "Ge1 and Ge2": "4 Zn at 2.57 Å, 4 Ge at 3.24 Å and 4 La at 3.28 Å", "Ge3": "3 Zn (1 at 2.45 and 2 at 2.59 Å), 2 Ga at 2.59 Å and 4 La at 3.48 Å [1 more La at 3.70 Å]"}, "shortest_distances_of_other_pairs_Å": {"Zn–Zn": 3.99}, "lowest_mixture_of_other_formulas": [{"formula": "La2Zn3Ge6", "space_group": "Cmcm", "share_of_atoms": 0.55, "formation_energy_eV_per_atom": -0.484, "structure_is_from": "the Materials Project"}, {"formula": "LaZn2GaGe", "space_group": "P4/nmm", "share_of_atoms": 0.375, "formation_energy_eV_per_atom": -0.58, "structure_is_by_analogy": true}, {"formula": "LaGaGe", "space_group": "P3m1", "share_of_atoms": 0.075, "formation_energy_eV_per_atom": -0.86, "structure_is_from": "Alexandria"}], "energy_above_that_mixture_meV_per_atom": 74}, "repeats": [{"of": "relaxation and ground state", "report": ["VASP relaxed La₂Zn₃GaGe₄ again in r²SCAN, from our DFT code's structure but with its own starting spins, with VASP's own PAW files and energies of the elements. Our DFT code's values are in brackets.", "It has space group P-4m2, with a = 4.573 Å (4.580 Å), c = 9.681 Å (9.668 Å), and no atom shifted by more than 0.004 Å within the cell.", "Formation energy: −0.482 eV per atom (−0.474).", "Volume: 20.24 Å³ per atom (20.28).", "Gap: 0.00 eV (0.00)."], "run_times": {"this_calculation": ["The learned potential PET-OMat, finite-difference Hessian to precondition DFT's relaxation, 2 runs (10 atoms): 8 to 9 s each on 4 vCPUs (AMD EPYC)."]}}], "notes_on_the_results": {"notes": ["The formation energy is relative to double hcp La, hcp Zn, α-Ga and diamond Ge.", "No lower state came from starting with parallel or opposed spins."]}, "run_times": {"relaxation_and_ground_state": ["The learned potential PET-MAD, first guess at the structure, which DFT may not use (10 atoms): 11 s on 4 vCPUs (AMD EPYC).", "Our DFT code, r²SCAN single point, 8 runs (10 atoms): from 14 s (196 k-points, light settings) to 42 s (192 k-points, spin-polarised, light settings) on 4 vCPUs (Intel Xeon), summing to 4.0 min.", "Our DFT code, r²SCAN single point, 4 runs (20 atoms, spin-polarised, light settings): from 11 s (98 k-points) to 17 s (96 k-points) on 16 vCPUs (AMD EPYC), summing to 56 s.", "Our DFT code, r²SCAN relaxation, 2 runs (10 atoms): 11 s (196 k-points, 6 steps) and 16 s (432 k-points, 4 steps) on 16 vCPUs (AMD EPYC).", "Our DFT code, r²SCAN single point with band energies (10 atoms, 216 k-points, bands at 121 k-points): 14 s on 16 vCPUs (AMD EPYC).", "Together these used 42 vCPU-minutes."]}}